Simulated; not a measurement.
{"formula": "Sr4MgFe2O6S2", "space_group": "P-4m2", "property": "a calculation that gave no result", "of": {"calculation": "magnetocrystalline anisotropy", "settings": {"functional": "r2SCAN", "self-consistent": false}}, "method": {"name": "magnetocrystalline anisotropy, for the crystal as relaxed in r²SCAN", "program": "dft"}, "notes": ["The remaining notes are on the crystal's structure and ground state.", "r²SCAN can choose the wrong magnetic order, or give one to a crystal that really has none."], "caution": "The crystal's structure or ground state is in some doubt; see the notes after the results.", "structure": {"cell": {"a": 3.877, "c": 16.111}, "sites": [["Sr", "2g", 0, 0.5, 0.192], ["Sr", "2g", 0, 0.5, 0.4141], ["Mg", "1a", 0, 0, 0], ["Fe", "2g", 0, 0.5, 0.6849], ["O", "2e", 0, 0, 0.2932], ["O", "2f", 0.5, 0.5, 0.2942], ["O", "2g", 0, 0.5, 0.567], ["S", "2g", 0, 0.5, 0.9037]], "relaxed_in": "r²SCAN", "starting_structure": "a calculated one from the Materials Project"}, "ground_state": {"method": "r²SCAN", "program": "dft", "energy_above_hull_meV_per_atom": 84, "magnetic_order": "antiferromagnetic"}, "notes_on_the_results": {"notes": ["The anisotropy is not settled, since the spins' response to spin–orbit coupling comes out unstable. An unstable response may be the method's fault, or the calculated collinear order may be no minimum.", "The remaining notes are on the crystal's structure and ground state.", "Learned potentials relaxed some other structures of this formula and put them higher, and DFT didn't calculate them, so one may still be lower.", "Without a U, the gap in r²SCAN of a compound with moments on an open d shell can be several times too narrow."]}, "run_times": {"this_calculation": ["r²SCAN single point with force-theorem magnetic anisotropy, stopped by an error, 3 runs (30 atoms, 18 k-points, spin-polarised): 2.5 to 3.6 min each on 16 vCPUs (Intel Xeon), summing to 9.7 min."]}}